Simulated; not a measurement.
{"formula": "BiIn2TaO8", "space_group": "Cmmm", "property": "lattice thermal conductivity", "of": {"temperature_K": 300}, "method": {"name": "the phonons' Boltzmann equation with three-phonon, four-phonon and isotope scattering, and wave-like tunnelling between branches, on forces from r²SCAN", "program": "The DFT code, phono3py 4.13 and FourPhonon 1.3, with our own scripts for the force constants", "known_error": "In our test of r²SCAN near 300 K on 44 crystals that are bonded in three dimensions, it lay typically 13% above single crystals' measured values and 50% above polycrystals', and one in ten was off by a factor of 2."}, "notes": ["The conductivity is a mean over directions, for the perfect lattice as it is at 0 K, whether or not that survives to this temperature.", "The force constants were fitted to the forces in 118 randomly displaced supercells, with Born charges found by perturbation theory with r²SCAN.", "The strongest bonds set the cubic forces' share, which says little of a loosely held atom.", "The carriers' medians are weighted by the heat that each mode carries, and that of the free path needn't be the product of the other two. These medians follow whichever modes still carry the heat, so more scattering can raise them.", "Branches are counted from the lowest at each wavevector.", "The phonons' mesh has 686 wavevectors, and a listed mode's share of the heat is that of all its equivalent wavevectors together. The modes nearest Γ also stand for the longer waves that the mesh misses, so their shares, and those of the lowest frequencies, depend on the mesh.", "Tunnelling between branches is in the conductivity, and is left out of the shares of the heat and of the medians.", "The crystal is taken as perfectly ordered, and any mixing of its elements on one kind of site, as in a solid solution, would usually lower the conductivity, and greatly if their masses differ widely.", "Wavevectors q are in the reciprocal axes of the conventional cell.", "The vibrations are calculated without spin–orbit coupling, which can shift them with such heavy atoms.", "The remaining notes are on the crystal's structure and ground state.", "The gap of an oxide of Zn, Cd, In or tetravalent Sn in r²SCAN is often half the real one."], "structure": {"cell": {"a": 6.755, "b": 6.977, "c": 6.535}, "sites": [["Bi", "2a", 0, 0, 0], ["In", "4l", 0, 0.5, 0.2572], ["Ta", "2d", 0, 0, 0.5], ["O", "4g", 0.3023, 0, 0], ["O", "4h", 0.2902, 0, 0.5], ["O", "8n", 0, 0.1867, 0.2633]], "relaxed_in": "r²SCAN", "starting_structure": "a calculated one from the Alexandria database"}, "values": {"conductivity_W_per_m_K": 12, "conductivity_by_axis_W_per_m_K": {"a": 12, "b": 8.5, "c": 16}, "isotopically_pure_conductivity_W_per_m_K": 12, "conductivity_in_100_nm_grains_W_per_m_K": 7.9, "conductivity_by_axis_within_one_100_nm_grain_W_per_m_K": {"a": 7.6, "b": 5.6, "c": 10}, "frequency_below_which_heat_is_carried_in_100_nm_grains_cm-1": {"50%": 94, "90%": 230}, "percent_of_heat_by_the_lowest_three_branches_in_100_nm_grains": 44, "lattice_thermal_diffusivity_mm2_per_s": 4.7, "isochoric_heat_capacity_MJ_per_m3_K": 2.53, "heat_carriers": {"median_free_path_nm": 32, "median_speed_km_per_s": 2.9, "median_lifetime_ps": 9.7, "percent_of_heat_capacity_that_carries_half_the_heat": 1.8}, "frequency_below_which_heat_is_carried_cm-1": {"50%": 71, "90%": 194}, "percent_of_heat_by_frequency_cm-1": {"0 to 25": 11, "25 to 50": 16, "50 to 75": 28, "75 to 100": 13, "100 to 125": 9, "125 to 150": 7, "150 to 175": 3, "175 to 200": 2, "200 to 225": 2, "225 to 250": 2, "over 250": 5}, "percent_of_heat_by_branch": {"1": 18, "2": 18, "3": 17, "4": 17, "5": 5, "6": 5, "7 to 36": 20}, "modes_that_carry_the_most_heat": [{"branch": 4, "at": "q = (1/7, 1/7, 1/7)", "equivalent_wavevectors": 8, "frequency_cm-1": 71, "speed_km_per_s": 5.8, "lifetime_ps": 22, "percent_of_heat": 2.8}, {"branch": 2, "at": "q = (0, 0, 1/7)", "equivalent_wavevectors": 2, "frequency_cm-1": 24, "speed_km_per_s": 3.3, "lifetime_ps": 190, "percent_of_heat": 2.7}, {"branch": 4, "at": "q = (1/7, 0, 1/7)", "equivalent_wavevectors": 4, "frequency_cm-1": 66, "speed_km_per_s": 6.2, "lifetime_ps": 32, "percent_of_heat": 2.6}, {"branch": 1, "at": "q = (0, 1/7, 1/7)", "equivalent_wavevectors": 4, "frequency_cm-1": 28, "speed_km_per_s": 3.0, "lifetime_ps": 120, "percent_of_heat": 2.2}, {"branch": 2, "at": "q = (0, 1/7, 0)", "equivalent_wavevectors": 2, "frequency_cm-1": 19, "speed_km_per_s": 2.7, "lifetime_ps": 240, "percent_of_heat": 2.0}, {"branch": 4, "at": "q = (1/7, 1/7, 0)", "equivalent_wavevectors": 4, "frequency_cm-1": 53, "speed_km_per_s": 6.3, "lifetime_ps": 23, "percent_of_heat": 1.9}, {"branch": 4, "at": "q = (0, 1/7, 1/7)", "equivalent_wavevectors": 4, "frequency_cm-1": 60, "speed_km_per_s": 6.0, "lifetime_ps": 25, "percent_of_heat": 1.9}, {"branch": 2, "at": "q = (1/7, 0, 0)", "equivalent_wavevectors": 2, "frequency_cm-1": 23, "speed_km_per_s": 3.0, "lifetime_ps": 150, "percent_of_heat": 1.8}], "heat_capacity_weighted_anharmonic_linewidth_percent_of_frequency": 2.1, "cubic_forces_at_classical_thermal_displacements_percent_of_harmonic": 15, "four_phonon_percent_of_heat_carrying_phonons_scattering": 12, "tunnelling_percent_of_conductivity": 4}, "ground_state": {"method": "r²SCAN", "program": "dft", "energy_above_hull_meV_per_atom": 69, "magnetic_order": "none"}, "notes_on_the_results": {"notes": ["The conductivity would be 16% higher without four-phonon scattering, and unchanged in the relaxation-time approximation.", "Our own correction for the longest sound waves, which phono3py's mesh samples poorly, gives 11% of the conductivity.", "The grains' walls are taken to scatter every phonon. The conductivity in grains includes 0.44 W/(m K) of tunnelling, which was calculated again with the walls' scattering added to the modes' widths. The values by axis within one grain include tunnelling.", "Tunnelling isn't calculated again for the mean values without four-phonon scattering and with one isotope of each element, but is held at 0.44 W/(m K).", "By the fitted force constants, the lowest optical mode at Γ is 50 cm⁻¹, moving the atoms mostly along b, with 50% of its kinetic energy on Bi and 49% on Ta; and the lowest mode of the waves that double the cell, at the zone-boundary point q = (1, 0, 0), is 39 cm⁻¹, moving the atoms mostly along b, with 45% of its kinetic energy on Bi, 40% on Ta and 15% on O. Under 40 cm⁻¹ the fit can be off by tens of cm⁻¹, and can hide a weak instability. A mode can be low because its atoms are heavy, so these shares needn't show which atom is held most loosely.", "A separate calculation of its harmonic spectrum, by frozen waves, found no imaginary mode at its own wavevectors."]}, "run_times": {"this_property": ["Drawing of randomly displaced supercells: 1 s on 4 vCPUs (AMD EPYC).", "r²SCAN single point, 98 runs: from 9 s (60 atoms, 8 k-points) to 54 s (60 atoms, 3×3×3 k-mesh) on 16 vCPUs (Intel Xeon), summing to 30 min.", "r²SCAN single point, 24 runs: from 28 s (36 atoms, 12 k-points) to 37 s (36 atoms, 16 k-points) on 4 vCPUs (Intel Xeon), summing to 13 min.", "r²SCAN DFPT permittivity and Born charges with their ground state (12 atoms, 256 k-points, further k-points of its own for the field's response): 2.4 min on 16 vCPUs (Intel Xeon).", "phono3py and FourPhonon, phonon Boltzmann transport with three-phonon scattering and randomly sampled four-phonon processes, after a fit of force constants to given forces (12 atoms, 686 three-phonon q-points): 4.2 min on 16 vCPUs (AMD EPYC).", "Together these used 11 vCPU-hours."]}}